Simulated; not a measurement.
{"formula": "SrTi(PO4)2", "space_group": "C2/c", "property": "vacancy", "of": {"defect": "Sr vacancy", "charge": 0}, "method": {"name": "r²SCAN supercell, relaxed in a fixed cell", "program": "dft", "known_error": "In 25 pure metals the vacancy's energy was 0.3 eV from the measured one on average and up to 1.1 eV off, and five vacancies other than O's in compounds with a gap were 0.2 to 1.1 eV too low; no alloy or metallic compound was checked, and of magnetic compounds only two oxides, whose O vacancies were 0.3 and 0.9 eV too high."}, "notes": ["It is in a supercell of 120 atoms that repeats every 11.3 Å.", "In the compound the chemical potential of Sr is at most its element's, and wherever it is lower, the vacancy costs less by as much.", "Only the neutral defect was calculated, though in a crystal with a gap a charged one may cost less.", "The remaining notes are on the crystal's structure and ground state.", "In a wide-gap oxide of Ti, V, Nb, Ta, Mo or W, the gap in r²SCAN is typically 0 to 15% below the measured edge of absorption, by our tests."], "caution": "Some of these results are doubtful; see the notes after them.", "values": {"formation_energy_with_its_atom_put_in_its_element_eV": 12.03, "the_same_with_no_atom_moved_eV": 12.63, "element_as": "fcc Sr (space group Fm-3m, ferromagnetic in r²SCAN, unlike the real metal; the moments lower that metal by about 8 meV per Sr atom)", "change_of_net_moment_muB": 2.0}, "structure": {"cell": {"a": 16.503, "b": 5.186, "c": 8.154, "beta": 116.66}, "sites": [["Sr", "4e", 0, 0.6839, 0.25], ["Ti", "4c", 0.25, 0.25, 0], ["P", "8f", 0.1422, 0.2375, 0.256], ["O", "8f", 0.0483, 0.2825, 0.1036], ["O", "8f", 0.1455, 0.0227, 0.8525], ["O", "8f", 0.1653, 0.4591, 0.3986], ["O", "8f", 0.2164, 0.2307, 0.1917]], "relaxed_in": "r²SCAN", "starting_structure": "a measured one from the Crystallography Open Database"}, "ground_state": {"method": "r²SCAN", "program": "dft", "energy_above_hull_meV_per_atom": 0, "magnetic_order": "none"}, "notes_on_the_results": {"notes": ["Relaxing moves the nearest atoms: 8 O by between 0.15 Å inwards and 0.26 Å outwards.", "The crystal's gap in r²SCAN is 3.22 eV, and the vacancy leaves 2.0 empty states about 0.2 eV above the valence band.", "Many real oxides, nitrides and halides trap a hole on one or two anions beside a cation's vacancy, and a functional without exact exchange tends to spread it. So such a vacancy's empty levels may lie much deeper in the gap, and nothing here shows that it is a shallow acceptor.", "A learned potential (PET-OMat) gave DFT its first guess, and found no other low minimum by pushing the atoms around this vacancy. From the undistorted crystal, DFT reached the same energy. Four further starting structures for DFT had a new bond between two of the vacancy's anions. Those gave no clearly lower form."]}, "run_times": {"this_property": ["The learned potential PET-OMat, relaxations of a supercell with a vacancy (119 atoms, 1 defect position): 3.9 min on 16 vCPUs (AMD EPYC).", "r²SCAN relaxation in a fixed cell, 13 runs (6 k-points): from 59 s (120 atoms, 6 steps) to 9.1 min (119 atoms, spin-polarised, 12 steps) on 16 vCPUs (Intel Xeon), summing to 43 min.", "r²SCAN single point, 28 runs: from 16 s (24 atoms, 60 k-points) to 5.9 min (119 atoms, 12 k-points, spin-polarised) on 16 vCPUs (Intel Xeon), summing to 57 min.", "r²SCAN single point (24 atoms, 30 k-points): 19 s on 4 vCPUs (Intel Xeon).", "Together these used 28 vCPU-hours.", "Its runs, timed or not, include those on the perfect crystal, but not any shared ones behind its element's energy."]}}